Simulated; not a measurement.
{"reaction": "ZnCl(hmds) → ZnCl + hmds", "what": "Loss of hmds from (bis(trimethylsilyl)amido)chlorozinc as a radical, in the gas", "ligands": {"hmds": "bis(trimethylsilyl)amido"}, "about": "Each species is calculated as one uncharged molecule in vacuum, in its lowest form found, whatever its form in a real solid, liquid or vapour. Molecules are chosen to fill series, and some have never been made.", "series": ["Loss of hmds from MCl(hmds) as a radical, in the gas", "Loss of X from ZnClX as a radical, in the gas", "Loss of hmds from Zn(hmds)Z as a radical, in the gas"], "method": {"program": "The DFT code, in Gaussian basis sets, with all electrons and scalar relativity (X2C).", "structures": "Shapes, conformers and spins were searched with the learned potential OrbMol-v2. The lowest few of each spin were then relaxed in PBE0-D3(BJ), which also gave the harmonic vibrations. That used x2c-TZVPPall on C and H, and the energies' basis on other atoms.", "energies": "Single points on those structures, each with a search for lower electronic states, in x2c-TZVPPall (quadruple zeta from K on) with added diffuse functions, and with no counterpoise correction. Open shells are unrestricted, and so is a singlet where that lowers it. Each species has the spin that is lowest in ωB97M-V, which is the main method. ωB97M(2) is a double hybrid.", "CCSD(T)": "On restricted Hartree–Fock orbitals, in x2c-TZVPPall, plus MP2's change on going to x2c-QZVPPall with added diffuse functions. Hf to Hg instead have cc-pwCVTZ-PP and cc-pwCVQZ-PP, with core potentials. The valence is correlated, with any shells just under it, and the rest is frozen. It isn't extrapolated to a complete basis.", "thermal_terms": "An ideal gas at 1 bar, of rigid rotors with PBE0-D3(BJ)'s unscaled harmonic vibrations. The entropy of modes under about 100 cm⁻¹ is damped by Grimme's formula. Only one conformer counts, so entropies and free energies of floppy molecules are rough. All the methods share these terms, and the spin–orbit shift.", "charges_and_bond_orders": "Intrinsic charges and spin populations come from the DFT code's own form of intrinsic atomic orbitals, and bond orders are Wiberg–Mayer indices in similar orbitals.", "spin_orbit_coupling": "Only degenerate radicals' first-order lowering is counted, from their PBE0 orbitals, or for a free atom from the DFT code's built-in PBE atom."}, "check_against_measurements": "This reaction counts as unchecked, as the check had too few cases like it. On 36 measured main-group bond enthalpies (nearly all to H, halogens or alkyls, and none of them to Ga or In), ωB97M-V is off by a mean of 10 kJ/mol (3.1%), and passes the marks that were set beforehand.", "check_of_the_search": "Of 139 random reactions that were searched again, with 2.5 times the effort and other random starts, 0 of 263 species and 2 of 32 saddles came out over 4 kJ/mol lower. The largest fall in a barrier was 41 kJ/mol (13%). The reaction enthalpies moved by a mean of 0.1 kJ/mol (0.04%). That leaves out 1 whose repeat hadn't ended.", "doubts": ["Some of these results are doubtful; see the notes after them."], "products_less_reactants": {"enthalpy_at_298_K_kJ_per_mol": {"ωB97M-V": 382.3, "PBE0-D3(BJ)": 367.2, "r²SCAN-D4": 362.5, "ωB97M(2)": 394.4, "CCSD(T)": 411.5}, "agreement": "The 5 values agree on its sign. They span 49 kJ/mol, or 13% of ωB97M-V's.", "its_parts_kJ_per_mol": {"ωB97M-V electronic energy": 388.9, "spin–orbit shift": 0.0, "PBE0-D3(BJ) zero-point energy": -8.3, "heating to 298 K": 1.6}, "PBE0-D3(BJ)_entropy_at_298_K_J_per_mol_K": 186, "ωB97M-V_Gibbs_energy_at_1_bar_kJ_per_mol": {"298 K": 327, "500 K": 288, "700 K": 249}, "D3(BJ)_dispersion's_part_of_PBE0's_value_kJ_per_mol": 18.4}, "the_broken_bond_in_PBE0-D3(BJ)": {"ligand": "hmds", "distances_Å": {"Zn–N": 1.807}, "bond_order": 0.49, "relaxed_force_constant_N_per_m": 333, "ligand's_intrinsic_charge_e": -0.67, "ligand's_Bader_charge_e": -0.5, "electronic_energy_to_part_the_unrelaxed_fragments_kJ_per_mol": 382, "their_relaxation_afterwards_kJ_per_mol": {"the rest": -3, "the ligand": -7}}, "ceilings_on_the_rate": {"method": "A rough ceiling, as no path was searched: the equilibrium constant, times the rate at which the two products would rejoin if every collision of hard spheres 5 Å across did so, and at most kT/h. A barrier to rejoining, a change of spin or the need to line up makes the real rate lower, perhaps by powers of ten. It's the forward rate alone, in the high-pressure limit, so a small molecule at a reactor's pressure can be far slower, and a surface far faster. The rates aren't checked against measurements, and an error of 10 kJ/mol changes one 8-fold at 300 °C. The methods share their entropies, whose error can be tenfold too, and isn't in the spread.", "200 °C": {"log10_of_the_rate_per_s": {"ωB97M-V": -22.6, "PBE0-D3(BJ)": -21.0, "r²SCAN-D4": -20.5, "ωB97M(2)": -24.0, "CCSD(T)": -25.9}, "spread_across_methods_in_powers_of_ten": 5.4, "in_ωB97M-V": {"set_by": "the products' parting", "ΔH_kJ_per_mol": 381, "log10_of_the_prefactor_of_exp(−ΔH/RT)_per_s": 19.4}}, "300 °C": {"log10_of_the_rate_per_s": {"ωB97M-V": -15.3, "PBE0-D3(BJ)": -13.9, "r²SCAN-D4": -13.5, "ωB97M(2)": -16.4, "CCSD(T)": -18.0}, "spread_across_methods_in_powers_of_ten": 4.5, "in_ωB97M-V": {"set_by": "the products' parting", "ΔH_kJ_per_mol": 380, "log10_of_the_prefactor_of_exp(−ΔH/RT)_per_s": 19.4}}, "400 °C": {"log10_of_the_rate_per_s": {"ωB97M-V": -10.1, "PBE0-D3(BJ)": -9.0, "r²SCAN-D4": -8.6, "ωB97M(2)": -11.1, "CCSD(T)": -12.4}, "spread_across_methods_in_powers_of_ten": 3.8, "in_ωB97M-V": {"set_by": "the products' parting", "ΔH_kJ_per_mol": 379, "log10_of_the_prefactor_of_exp(−ΔH/RT)_per_s": 19.3}}}, "species": [{"species": "ZnCl(hmds)", "name": "(bis(trimethylsilyl)amido)chlorozinc", "formula": "C6H18ClNSi2Zn", "spin": "singlet", "starts_relaxed": {"by the learned potential": 32, "by DFT, until clearly higher": 1}, "in_PBE0-D3(BJ)": {"bonds_to_the_centre": [{"ligand": "Cl", "count": 1, "distances_Å": {"Zn–Cl": 2.076}, "bond_order": 0.5, "relaxed_force_constant_N_per_m": 259, "ligand's_intrinsic_charge_e": -0.68}, {"ligand": "hmds", "count": 1, "distances_Å": {"Zn–N": 1.807}, "bond_order": 0.49, "relaxed_force_constant_N_per_m": 333, "ligand's_intrinsic_charge_e": -0.67}], "angles_degrees": {"Cl–Zn–N": [180]}, "centre's_charge_e": {"intrinsic": 1.35, "Bader": 1.09}, "dipole_moment_D": 2.21, "highest_filled_level_eV": -7.03, "orbital_gap_eV": 6.18, "zero_point_energy_kJ_per_mol": 602.9, "entropy_at_298_K_J_per_mol_K": 587, "strongest_harmonic_infrared_bands_[cm⁻¹,km/mol]": [[836, 161], [853, 159], [915, 422], [994, 550], [1273, 173]], "atoms_Å": "Zn 0.000 0.000 0.000; Cl -1.875 -0.891 -0.007; C 4.464 -0.100 -0.235; Si 2.895 -0.121 0.787; C 3.272 0.564 2.489; C 2.306 -1.894 0.979; N 1.632 0.774 0.008; Si 1.750 2.322 -0.763; C 2.758 3.514 0.271; C 0.009 2.997 -0.964; C 2.530 2.184 -2.459; H 4.852 0.914 -0.355; H 5.244 -0.694 0.249; H 4.292 -0.514 -1.231; H 2.381 0.549 3.121; H 4.047 -0.024 2.987; H 3.621 1.597 2.432; H 1.399 -1.966 1.588; H 3.066 -2.500 1.479; H 2.102 -2.359 0.011; H 3.786 3.167 0.396; H 2.800 4.496 -0.208; H 2.323 3.641 1.265; H -0.486 3.132 0.002; H 0.029 3.971 -1.459; H -0.620 2.346 -1.580; H 3.548 1.794 -2.397; H 1.955 1.509 -3.099; H 2.574 3.158 -2.953"}}, {"species": "ZnCl", "name": "zinc monochloride", "formula": "ClZn", "spin": "doublet", "⟨S²⟩_in_ωB97M-V": 0.753, "starts_relaxed": {"by the learned potential": 8, "by DFT, until clearly higher": 1}, "in_PBE0-D3(BJ)": {"bonds_to_the_centre": [{"ligand": "Cl", "count": 1, "distances_Å": {"Zn–Cl": 2.141}, "bond_order": 0.5, "relaxed_force_constant_N_per_m": 191, "ligand's_intrinsic_charge_e": -0.76}], "centre's_charge_e": {"intrinsic": 0.76, "Bader": 0.58}, "centre's_intrinsic_spin_population": 0.76, "dipole_moment_D": 2.68, "highest_filled_level_eV": -6.67, "orbital_gap_eV": 3.07, "zero_point_energy_kJ_per_mol": 2.2, "entropy_at_298_K_J_per_mol_K": 244, "strongest_harmonic_infrared_bands_[cm⁻¹,km/mol]": [[376, 42]], "atoms_Å": "Zn 0.000 0.000 0.000; Cl 0.016 0.738 2.009"}}, {"species": "hmds", "name": "bis(trimethylsilyl)aminyl radical", "formula": "C6H18NSi2", "smiles": "C[Si](C)(C)[N][Si](C)(C)C", "spin": "doublet", "⟨S²⟩_in_ωB97M-V": 0.754}], "notes_on_the_results": {"doubts": ["ωB97M-V's reaction energy is 29 kJ/mol below CCSD(T)'s 418 (both electronic), so the main value is unsure."]}, "run_times": ["search over shapes, conformers and spins, with the learned potential OrbMol-v2, 3 runs (2 to 29 atoms): 15 to 125 s each on 4 vCPUs (AMD EPYC, Intel Xeon).", "PBE0-D3(BJ) relaxations and vibrations, in the DFT code (29 atoms): 288 s on 16 vCPUs (AMD EPYC).", "single points in four functionals, with PBE0's charges and bond orders, in the DFT code (29 atoms): 306 s on 16 vCPUs (AMD EPYC).", "PBE0-D3(BJ) relaxations and vibrations, in the DFT code (2 atoms): 14 s on 4 vCPUs (AMD EPYC).", "single points in four functionals, with PBE0's charges and bond orders, in the DFT code (2 atoms): 10 s on 4 vCPUs (AMD EPYC).", "PBE0-D3(BJ) relaxations and vibrations, in the DFT code (27 atoms): 251 s on 8 vCPUs (AMD EPYC).", "single points in four functionals, with PBE0's charges and bond orders, in the DFT code (27 atoms): 218 s on 8 vCPUs (AMD EPYC).", "CCSD(T) in a triple-zeta basis, and MP2 in a quadruple-zeta one, in the DFT code, 2 runs (27 to 29 atoms): 63 to 80 s each on one H200.", "CCSD(T) in a triple-zeta basis, and MP2 in a quadruple-zeta one, in the DFT code (2 atoms): 9 s on 4 vCPUs (AMD EPYC).", "PBE0-D3(BJ) single points of the two unrelaxed fragments, in the DFT code (27 atoms): 32 s on 8 vCPUs (AMD EPYC)."]}